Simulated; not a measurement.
{"formula": "Sr2Cr2O5N", "space_group": "P4/mmm", "property": "altermagnetism and spin splitting", "method": {"name": "r²SCAN+U (U = 1 eV on Cr)", "program": "dft", "known_error": "Its classing of a given order agreed with a second analysis for all 137 antiferromagnets in our tests, so it is as sure as the calculated order and structure."}, "notes": ["These values belong to the calculated collinear order, which may well not be the real one, and another order would have others.", "In the calculated order, spins are parallel out to 3.60 Å, and opposed in 3/5 of the Cr–Cr pairs at 3.87 Å and in half at 5.29 Å. The real crystal's pattern can be another.", "The remaining notes are on the crystal's structure and ground state.", "r²SCAN+U can choose the wrong magnetic order, or give one to a crystal that really has none."], "caution": "The crystal's structure or ground state is in some doubt; see the notes after the results.", "values": {"is_altermagnet": false, "largest_spin_moment_within_a_sphere_μB": 1.54}, "structure": {"cell": {"a": 3.872, "c": 7.47}, "sites": [["Sr", "1a", 0, 0, 0], ["Sr", "1b", 0, 0, 0.5], ["Cr", "2h", 0.5, 0.5, 0.2591], ["O", "1c", 0.5, 0.5, 0], ["O", "4i", 0, 0.5, 0.2525], ["N", "1d", 0.5, 0.5, 0.5]], "relaxed_in": "r²SCAN+U (U = 1 eV on Cr)", "starting_structure": "a calculated one from the Open Quantum Materials Database"}, "ground_state": {"method": "r²SCAN+U", "program": "dft", "energy_above_hull_meV_per_atom": 252, "magnetic_order": "antiferromagnetic", "kind_of_order_is_decided_in_this_method": false}, "notes_on_the_results": {"notes": ["It isn't an altermagnet, since a translation takes one spin's atoms to the other's, which makes the two spins' bands the same at every k-point. None of the orders that were searched is one.", "The remaining notes are on the crystal's structure and ground state.", "The magnetic order is undecided, since the states that were compared may fill their orbitals differently.", "In its magnetic order, a distortion strains the crystal by up to 1.3%, which is averaged out in the structure that is given.", "The crystal comes out as a metal with its U, which suits insulators: a U favours moments, and an order of charges or orbitals that would open a gap can be missed."]}}